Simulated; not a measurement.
{"formula": "Ti3Co5P4", "space_group": "Pm", "property": "electric field gradients and quadrupole couplings", "method": {"name": "r²SCAN", "program": "dft", "known_error": "In our tests on 74 crystals, none a known magnet or with a U, 83 quadrupole couplings lay typically 10% from the measured ones, but small ones can be far off, and in four salts with nearly degenerate d orbitals Fe's Mössbauer splittings were mostly 1.6 to 3 times too large."}, "notes": ["The gradients are for atoms at rest. Vzz is the tensor's principal value of largest size. A coupling is the size of eQVzz/h, for the isotope's tabulated quadrupole moment Q (Stone, IAEA, INDC(NDS)-0833, 2021). A site's number counts its element's sites in the structure's order.", "The gradients are those of the magnetic state, whose order, uneven filling of the orbitals or slight distortion can give a site a gradient or an asymmetry that the structure's symmetry forbids. Where it makes a site's atoms differ, the largest is given. An NQR line leaves out the hyperfine field of that order, which would split it.", "The remaining notes are on the crystal's structure and ground state.", "r²SCAN puts the magnetic metals Cr, Fe and Co too low in energy beside many of their compounds, so one that has been made can seem unstable, most of all where that element is among its competing phases.", "r²SCAN can give a metal moments that are too large, or that the real one lacks, and can choose the wrong order."], "caution": "Some of these results are doubtful; see the notes after them.", "structure": {"cell": {"a": 5.927, "b": 3.556, "c": 6.695, "beta": 90.91}, "sites": [["Ti", "1a", 0, 0, 0], ["Ti", "1a", 0.4965, 0, 0.8488], ["Ti", "1b", 0.5402, 0.5, 0.4911], ["Co", "1a", 0.3801, 0, 0.2331], ["Co", "1a", 0.8781, 0, 0.6079], ["Co", "1b", 0.0581, 0.5, 0.3414], ["Co", "1b", 0.1638, 0.5, 0.7319], ["Co", "1b", 0.6711, 0.5, 0.1139], ["P", "1a", 0.2413, 0, 0.5424], ["P", "1a", 0.7581, 0, 0.2975], ["P", "1b", 0.2923, 0.5, 0.0559], ["P", "1b", 0.7913, 0.5, 0.795]], "relaxed_in": "r²SCAN", "starting_structure": "a guess, made by putting other elements into another crystal's structure, and relaxing or resizing it with learned potentials"}, "values": {"sites": {"Ti1": {"Vzz_1e21_V_per_m2": 1.26, "asymmetry": 0.93, "isotope": "49Ti", "quadrupole_coupling_size_MHz": 7.51, "highest_NQR_line_MHz": 1.46}, "Ti2": {"Vzz_1e21_V_per_m2": -1.88, "asymmetry": 0.05, "isotope": "49Ti", "quadrupole_coupling_size_MHz": 11.2, "highest_NQR_line_MHz": 2.4}, "Ti3": {"Vzz_1e21_V_per_m2": -3.54, "asymmetry": 0.58, "isotope": "49Ti", "quadrupole_coupling_size_MHz": 21.2, "highest_NQR_line_MHz": 4.38}, "Co1": {"Vzz_1e21_V_per_m2": 2.46, "asymmetry": 0.95, "Vzz_axis": "at 84° to its shortest bond (to P)", "isotope": "59Co", "quadrupole_coupling_size_MHz": 25.0, "highest_NQR_line_MHz": 4.83}, "Co2": {"Vzz_1e21_V_per_m2": 1.31, "asymmetry": 0.11, "Vzz_axis": "at 38° to its shortest bond (to P)", "isotope": "59Co", "quadrupole_coupling_size_MHz": 13.3, "highest_NQR_line_MHz": 2.84}, "Co3": {"Vzz_1e21_V_per_m2": 3.79, "asymmetry": 0.06, "Vzz_axis": "at 87° to its shortest bond (to P)", "isotope": "59Co", "quadrupole_coupling_size_MHz": 38.5, "highest_NQR_line_MHz": 8.25}, "Co4": {"Vzz_1e21_V_per_m2": 3.48, "asymmetry": 0.34, "Vzz_axis": "towards a neighbouring P", "isotope": "59Co", "quadrupole_coupling_size_MHz": 35.4, "highest_NQR_line_MHz": 7.49}, "Co5": {"Vzz_1e21_V_per_m2": 2.75, "asymmetry": 0.19, "Vzz_axis": "towards a neighbouring P", "isotope": "59Co", "quadrupole_coupling_size_MHz": 27.9, "highest_NQR_line_MHz": 5.97}, "P1": {"Vzz_1e21_V_per_m2": -1.46, "asymmetry": 0.78}, "P2": {"Vzz_1e21_V_per_m2": -2.74, "asymmetry": 0.72}, "P3": {"Vzz_1e21_V_per_m2": -2.4, "asymmetry": 0.8}, "P4": {"Vzz_1e21_V_per_m2": 0.88, "asymmetry": 0.3}}}, "ground_state": {"method": "r²SCAN", "program": "dft", "energy_above_hull_meV_per_atom": 37, "magnetic_order": "ferromagnetic"}, "notes_on_the_results": {"notes": ["By Löwdin's projections, Co3's d orbitals hold 7.85 electrons, and dxy + dx²−y² − (dxz + dyz)/2 − dz² is +0.12, with z along the axis of Vzz; Co4's d orbitals hold 8.01 electrons, and dxy + dx²−y² − (dxz + dyz)/2 − dz² is +0.09, with z along the axis of Vzz; Co5's d orbitals hold 8.02 electrons, and dxy + dx²−y² − (dxz + dyz)/2 − dz² is +0.04, with z along the axis of Vzz. These counts move charge from anions to cations, so they compare only between sites with like neighbours, and to about 0.03 electron. A positive imbalance makes Vzz more positive, but uneven p orbitals, which aren't counted, often outweigh it.", "At Ti1, Ti2, Ti3, P1, P2, P3 and P4, a coarser mesh of k-points may change the gradient by up to a quarter, or by 0.04 × 10²¹ V/m² where it is small.", "Where the asymmetry is near 1, Vzz's sign and axis say little."]}, "run_times": {"this_property": ["r²SCAN single point with electric field gradients, 2 runs (12 atoms, spin-polarised): 1.9 min (600 k-points) and 3.8 min (1,274 k-points) on 16 vCPUs (AMD EPYC).", "r²SCAN single point (12 atoms, 660 k-points, spin-polarised): 2.4 min on 16 vCPUs (AMD EPYC).", "Together these used 2.2 vCPU-hours."]}}